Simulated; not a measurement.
{"formula": "Mo2N", "space_group": "I4_1/amd", "property": "relaxed structure and ground state", "method": {"name": "PBE0", "program": "dft", "in_general": "The crystal is relaxed with density functional theory in a plane-wave PAW code, using PBE0, a hybrid functional with a quarter of exact exchange, with spin. DFT starts from a learned potential's guess (PET-MAD or PET-OMat) where that lies near the starting structure, and from the starting structure too where the guess goes far. A few collinear magnetic orders are tried wherever a moment survives, and the relaxation keeps the starting symmetry unless such an order lowers it. All this is at 0 K, for perfectly ordered crystals, without zero-point energy, spin–orbit coupling, a Hubbard U or long-range dispersion forces. Here r²SCAN relaxes each crystal first and searches its magnetic orders. PBE0 then relaxes it again on a coarser k-mesh, and its energy is corrected to the usual mesh by the change that r²SCAN shows between the two. In HSE06, where we tested it, that leaves an error of about 2 meV per atom in an insulator, and up to 20 in a metal. Where both functionals give a crystal no moments and a gap of over 0.15 eV, and r²SCAN shows that the coarser mesh displaces its structure, that is corrected in the same way."}, "notes": ["PBE0 began from r²SCAN's result, and ran on a coarser k-mesh. Its energy is corrected to the usual mesh by the change that r²SCAN shows between the two, which in a metal leaves it uncertain by 5 to 20 meV per atom."], "structure": {"origin_choice": 2, "cell": {"a": 4.221, "c": 7.889}, "sites": [["Mo", "8e", 0, 0.25, 0.1377], ["N", "4a", 0, 0.75, 0.125]], "relaxed_in": "PBE0", "starting_structure": "a measured one from the Crystallography Open Database", "before_relaxation": {"space_group": "I4_1/amd", "origin_choice": 2, "cell": {"a": 4.2, "c": 8}, "sites": [["Mo", "8e", 0, 0.25, 0.133], ["N", "4a", 0, 0.75, 0.125]]}}, "values": {"volume_Å3_per_atom": 11.71, "density_g_per_cm3": 9.73, "formation_energy_eV_per_atom": -0.231, "band_gap_eV": 0.0, "magnetic_order": "none"}, "measured": ["Measured at an unlisted temperature: a = 4.200 Å and c = 8.000 Å (Monatshefte für Chemie 101, 127, 1970; COD 1541975). The relaxed volume is 0.4% smaller. In the measured cell, the relaxed fractional coordinates put every atom within 0.04 Å of its measured place."], "notes_on_the_results": {"notes": ["Relaxed Mo₂N: space group I4_1/amd, 6 atoms in the primitive cell, 11.71 Å³ per atom, 9.73 g/cm³", "Neighbours: Mo has 3 N (1 at 2.07 and 2 at 2.11 Å) and 12 Mo at 2.76 to 3.03 Å. N has 6 Mo (2 at 2.07 and 4 at 2.11 Å) [NMo₆ octahedron].", "Formation energy: −0.231 eV per atom, from bcc Mo (space group Im-3m) and N₂ molecules.", "Magnetism: no moments. No lower state with moments came from a search in r²SCAN, or from a start with high spins in PBE0.", "r²SCAN had relaxed the crystal to 11.96 Å³ per atom.", "Band gap (PBE0): none, so it is a metal."]}, "run_times": {"this_calculation": ["r²SCAN single point, 14 runs: from 2 s (6 atoms, 6×6×6 k-mesh) to 18 s (6 atoms, 432 k-points, spin-polarised, light settings) on 4 vCPUs, summing to 1.9 min.", "r²SCAN relaxation, 2 runs (6 atoms): 9 s (600 k-points, 5 steps) and 13 s (1,152 k-points, 4 steps) on 4 vCPUs (Intel Xeon).", "PBE0 single point, 3 runs (6 atoms, 6×6×6 k-mesh): from 22 s to 54 s (spin-polarised) on 16 vCPUs (AMD EPYC), summing to 1.7 min.", "PBEsol+U single point, 3 runs (6 atoms, 32 k-points, spin-polarised): 1 to 4 s each on 4 vCPUs (AMD EPYC), summing to 7 s.", "PBEsol+U search for the lowest filling of the orbitals (6 atoms, 32 k-points, spin-polarised, light settings): 43 s on 4 vCPUs (AMD EPYC).", "PBE0 single point, with its SCF unconverged, 2 runs (6 atoms, 6×6×6 k-mesh, spin-polarised): 27 to 30 s each on 16 vCPUs (AMD EPYC).", "PBE0 relaxation (6 atoms, 6×6×6 k-mesh, 6 steps): 69 s on 16 vCPUs (AMD EPYC).", "Together these used 73 vCPU-minutes."]}}